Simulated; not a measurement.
{"formula": "K3BAs2", "space_group": "C2/c", "property": "large polarons", "method": {"name": "r²SCAN+rVV10, by Fröhlich's model and Feynman's solution of it, from the band masses, the Born charges and the vibrations at Γ, with the response to a field in r²SCAN", "program": "dft", "known_error": "In our tests on six simple semiconductors and halides, the electrons' coupling lay within 20% of the value that follows from measurements in five (listed by Devreese, arXiv:cond-mat/0004497) and was half of it in CuCl (whose measured phonon we took from memory), and holes, edges of d or f bands and compounds of Pb, Bi or Po weren't tested."}, "notes": ["Spin–orbit coupling is left out. Where an edge is made of the levels of As, other than s levels, it can change that carrier's mass severalfold, and the other values change with the mass.", "Masses are in electron masses, at the polar phonons' energy from each band edge, and α is the Fröhlich coupling. The model leaves out short-range forces, which can trap a carrier whatever its α.", "Here k is in the reciprocal vectors of the cell that is given.", "The remaining notes are on the crystal's structure and ground state.", "The gap in r²SCAN+rVV10 is typically 20 to 30% too narrow, by our tests."], "caution": "Some of these results are doubtful; see the notes after them.", "values": {"electron_frohlich_coupling": null, "electron_polaron_binding_meV": null, "electron_polaron_mass_m_e": null, "hole_frohlich_coupling": 3.28, "hole_polaron_binding_meV": 67, "hole_polaron_mass_m_e": 2.3, "mean_longitudinal_polar_phonon_meV": 20}, "structure": {"cell": {"a": 9.483, "b": 8.987, "c": 9.194, "beta": 111.88}, "sites": [["K", "4e", 0, 0.1475, 0.25], ["K", "8f", 0.2025, 0.4467, 0.982], ["B", "4e", 0, 0.7838, 0.25], ["As", "8f", 0.1324, 0.2214, 0.6424]], "relaxed_in": "r²SCAN+rVV10", "starting_structure": "a calculated one from the Materials Project"}, "ground_state": {"method": "r²SCAN+rVV10", "program": "dft", "energy_above_hull_meV_per_atom": 0, "magnetic_order": "none"}, "notes_on_the_results": {"notes": ["ε∞ is 4.34 and ε₀ is 8.24, and 1/ε∞ − 1/ε₀, as a mean over directions, is 0.111. The longitudinal polar modes that screen most lie between 12 and 45 meV. One mean stands for them only roughly.", "Electrons, at a point near k = (0.58, 0, −0.45): the conductivity mass is 0.68, and α uses ⟨√m⟩² = 0.80. Summed over the polar modes, α is 2.81, and with a mean phonon of 19 meV the length √(ħ/2mω) is 15.7 Å. The polaron is bound by 56.9 meV, and its mass is 1.3. With the band's anisotropy, the coupling is taken to add to the polaron's mass as α = 3.23 would in a round band. By direction and band, the masses run from about 0.34 to 2.2 or more, so one mass stands for them only roughly. None of these numbers for the electrons counts as a value, since in r²SCAN+rVV10 another valley at Γ, or a flat stretch of the band, lies within 0.05 eV of their edge, and the model leaves that out.", "Holes, at the zone-boundary point k = (0, 1, 0): the conductivity mass is 1.0, and α uses ⟨√m⟩² = 1.1. Summed over the polar modes, α is 3.28, and with a mean phonon of 20 meV the length √(ħ/2mω) is 13.2 Å. The polaron is bound by 67.1 meV, and its mass is 2.3. By direction and band, the masses run from about 0.63 to 2.3 or more, so one mass stands for them only roughly."]}, "run_times": {"this_property": ["r²SCAN+rVV10 finite-difference Γ-point phonons with their ground state (12 atoms, 45 k-points): 76 s on 16 vCPUs (AMD EPYC).", "r²SCAN DFPT permittivity and Born charges with their ground state (12 atoms, 45 k-points, further k-points of its own for the field's response): 22 s on 16 vCPUs (AMD EPYC).", "r²SCAN+rVV10 single point with band energies, 2 runs (12 atoms, 32 k-points): 12 s (bands at 196 k-points) and 12 s (bands at 105 k-points) on 16 vCPUs (AMD EPYC).", "r²SCAN+rVV10 single point with band energies, 2 runs (12 atoms, 32 k-points, bands at 5 k-points): 11 s each on 4 vCPUs (AMD EPYC).", "Together these used 34 vCPU-minutes."]}}